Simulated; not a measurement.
{"formula": "C8H5F3O2", "space_group": "P2_1/c", "property": "band gap", "method": {"name": "HSE06, without phonons or spin–orbit coupling, but for the values that name the coupling", "program": "dft", "known_error": "In our tests on crystals of molecules or rare-gas atoms, HSE06's gap was 2 to 4.6 eV narrower than our G₀W₀'s and 3.8 narrower than one measured band gap, though 0.3 above one edge of absorption."}, "notes": ["HSE06's band edges were sought on its k-mesh, at points where the ground state's bands lie at or near their edges, and where its own levels pointed to a narrower gap. So a place that symmetry doesn't fix is usually taken from those bands, and is only rough.", "Coordinates of k are in the reciprocal axes of the conventional cell."], "structure": {"cell": {"a": 4.681, "b": 20.264, "c": 7.784, "beta": 108.5}, "sites": [["C", "4e", -0.0182, 0.1038, 0.4887], ["C", "4e", 0.0124, 0.1751, 0.7408], ["C", "4e", 0.1322, 0.6557, 0.937], ["C", "4e", 0.2373, 0.071, 0.594], ["C", "4e", 0.2695, 0.1426, 0.8472], ["C", "4e", 0.3501, 0.5494, 0.6235], ["C", "4e", 0.3835, 0.089, 0.7736], ["C", "4e", 0.4158, 0.169, 0.0362], ["H", "4e", 0.0733, 0.7167, 0.7037], ["H", "4e", 0.1277, 0.5887, 0.15], ["H", "4e", 0.0612, 0.0134, 0.1483], ["H", "4e", 0.3332, 0.6816, 0.0164], ["H", "4e", 0.3248, 0.0302, 0.5367], ["O", "4e", 0.24, 0.5511, 0.4573], ["O", "4e", 0.2439, 0.5116, 0.7259], ["F", "4e", 0.2864, 0.6801, 0.4254], ["F", "4e", 0.2975, 0.2278, 0.0596], ["F", "4e", 0.3779, 0.129, 0.1654]], "relaxed_in": "r²SCAN+rVV10", "starting_structure": "a measured one from the Crystallography Open Database"}, "values": {"band_gap_eV": 4.46, "gap_type": "indirect", "valence_top_at": "zone-boundary point k = (0.5, 0, 0)", "conduction_bottom_at": "near k = (0.02, 0, 0.31)", "least_direct_gap_eV": 4.53, "least_direct_gap_at": "zone-boundary point k = (0.5, 0, 0)", "band_gap_with_spin_orbit_eV": 4.46}, "ground_state": {"method": "r²SCAN+rVV10", "program": "dft", "energy_above_hull_meV_per_atom": 226, "band_gap_eV": 3.7, "magnetic_order": "none"}, "notes_on_the_results": {"notes": ["Spin–orbit coupling doesn't change the gap in r²SCAN on this structure, and so is taken not to change HSE06's.", "The remaining notes are on the crystal's structure and ground state.", "Its volume ends 8% smaller than in the measured structure from which it began. The calculation leaves out thermal and zero-point expansion."]}, "run_times": {"this_property": ["HSE06 single point with band energies (72 atoms, 10 k-points, bands at 7 k-points): 42 s on 32 vCPUs (Intel Xeon).", "r²SCAN single point, 2 runs (72 atoms): 18 s (18 k-points) and 33 s (54 k-points) on 16 vCPUs (Intel Xeon).", "r²SCAN single point with band energies, 2 runs (72 atoms, 18 k-points): 16 s (bands at 37 k-points) and 40 s (bands at 53 k-points) on 16 vCPUs.", "r²SCAN+SOC single point with band energies (72 atoms, 18 k-points, with a search for the band edges over many further k-points): 68 s on 16 vCPUs (Intel Xeon).", "Together these used 69 vCPU-minutes.", "Of these, the runs added for a study of the band edges with spin–orbit coupling (methods run: r²SCAN, r²SCAN+SOC) used 47 vCPU-minutes.", "A calculation may also rest on runs that weren't added for it."]}}